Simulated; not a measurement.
{"formula": "RbCo(SO4)2", "space_group": "P-1", "property": "magnetic ground state among collinear orders", "method": {"name": "r²SCAN+U (U = 2.3 eV on Co)", "program": "dft", "known_error": "On oxides and halides with a U in our tests, it told rightly whether a magnet has a net moment or is an antiferromagnet in 158 of 184, missed measured ordered moments by 0.3 μB on average, and gave an order to 10 of 11 that really have none. Its competing phases and elements may have used any of our builds. Put on one zero, their energies agreed within 0.13 meV per atom in nine of ten, but about one magnetic run in fifty ended in another state."}, "notes": ["The moments are spins alone, and a site's is that within a sphere whose radius is about 0.4 of its atom's shortest bond.", "A label such as O4 counts that element's sites, in the structure's order.", "In our tests on oxides, the gap in r²SCAN with a U missed measured ones by 0.5 eV on average, and was about as often too wide as too narrow.", "With a U, an order of the d orbitals can distort a crystal far more than it really does."], "caution": "Some of these results are doubtful; see the notes after them.", "structure": {"cell": {"a": 4.791, "b": 4.805, "c": 8.371, "alpha": 89.1, "beta": 89.07, "gamma": 60.75}, "sites": [["Rb", "1a", 0, 0, 0], ["Co", "1b", 0, 0, 0.5], ["S", "2i", 0.3302, 0.3404, 0.2987], ["O", "2i", 0.0587, 0.6466, 0.3542], ["O", "2i", 0.286, 0.07, 0.3622], ["O", "2i", 0.3338, 0.3314, 0.1252], ["O", "2i", 0.3646, 0.6978, 0.6416]], "relaxed_in": "r²SCAN+U (U = 2.3 eV on Co)", "starting_structure": "a calculated one, made by putting other elements into a structure from the Materials Project or the Crystallography Open Database and relaxing it with the learned potential PET-OMat"}, "values": {"magnetic_order": "antiferromagnetic", "kind_of_order_is_decided_in_this_method": false, "net_moment_μB_per_formula_unit": 0.0, "site_moments_μB": {"Co": [3.05, -3.05], "O4": [0.04, -0.04], "O2": [0.1, -0.1], "O1": [0.06, -0.06]}, "list_of_orders": [{"order": "the ground state's order (spins opposed in all of the Co–Co pairs at 4.80 Å and all at 8.37 Å)", "energy_meV_per_magnetic_atom": -8.2}, {"order": "spins opposed in all of the Co–Co pairs at 4.80 Å and none at 8.37 Å", "energy_meV_per_magnetic_atom": -8.1}, {"order": "spins opposed in half of the Co–Co pairs at 4.80 Å and all at 8.37 Å", "energy_meV_per_magnetic_atom": -6.1}, {"order": "spins opposed in half of the Co–Co pairs at 4.80 Å and none at 8.37 Å", "energy_meV_per_magnetic_atom": -6.0}, {"order": "parallel spins", "energy_meV_per_magnetic_atom": 0}]}, "ground_state": {"method": "r²SCAN+U", "program": "dft", "energy_above_hull_meV_per_atom": 6}, "notes_on_the_results": {"notes": ["By their coarse meshes of k-points, the list's energies can be several meV off.", "The crystal's relaxation began in space group P-3 with 12 atoms in the primitive cell, and didn't keep that symmetry.", "The crystal lies 6 meV per atom above another structure of this formula, one from OQMD in space group C2/m.", "Spins are opposed in all of the Co–Co pairs at 4.80 Å and in none at 4.85 Å. The spins form alternating (111) layers, 3.7 Å apart.", "This is the lowest state found from nine collinear starts. The list's distances and energies, per Co, are from rougher runs with fewer k-points, on the structure relaxed from parallel spins. With the full k-points, and relaxed only where that promised a gain, this state lies 8.1 meV per Co below parallel spins. Relaxing this order promised next to no gain, so its structure is the one to which the parallel start relaxed. The list leaves out further states, from −0.8 up.", "The electrons with a U may settle in several states, and this is the lowest that a search found in this cell. The orbitals with a U have less symmetry than the starting structure, and the atoms were free to follow. A run that starts from free atoms' orbitals, with high parallel spins, ends instead in a metal. That lies 27 meV per atom above the lowest state that a search of the orbitals finds, with both on a starting guess that a learned potential had relaxed and DFT hadn't."]}}